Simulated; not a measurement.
{"formula": "Sm3SbO7", "space_group": "Cmcm", "property": "large polarons", "method": {"name": "r²SCAN, by Fröhlich's model and Feynman's solution of it, from the band masses, the Born charges and the vibrations at Γ", "program": "our DFT code", "known_error": "In our tests on six simple semiconductors and halides, the electrons' coupling lay within 20% of the value that follows from measurements in five (listed by Devreese, arXiv:cond-mat/0004497) and was half of it in CuCl (whose measured phonon we took from memory), and holes, edges of d or f bands and compounds of Pb, Bi or Po weren't tested; none of those tests used our PAW files with 4f in the core."}, "notes": ["Spin–orbit coupling is left out. Where an edge is made of the levels of Sb, other than s levels, it can change that carrier's mass severalfold, and the other values change with the mass.", "With 4f held in the core, the band edges are those of the other electrons, and the real crystal may have a 4f level between them.", "Masses are in electron masses, at the polar phonons' energy from each band edge, and α is the Fröhlich coupling. The model leaves out short-range forces, which can trap a carrier whatever its α.", "Here k is in the reciprocal vectors of the cell that is given.", "The remaining notes are on the crystal's structure and ground state.", "Sm is calculated as trivalent, with its 4f electrons held in the core, so their moment and levels are left out. Its PAW file is pslibrary's, regenerated with an added f projector that was set by agreement with VASP.", "Sm's empty 4f level may really lie below the conduction band, and narrow the gap.", "The gap in r²SCAN is usually too narrow, unless a real 4f level lies inside it.", "The ground state's values with spin–orbit coupling are our DFT code's without it, plus the changes that VASP finds in r²SCAN, since our DFT code can't add it with our PAW files that hold 4f electrons in the core."], "caution": "Some of these results are doubtful; see the notes after them.", "structure": {"cell": {"a": 7.566, "b": 10.726, "c": 7.614}, "sites": [["Sm", "4a", 0, 0, 0], ["Sm", "8g", 0.2338, 0.2667, 0.25], ["Sb", "4b", 0, 0.5, 0], ["O", "4c", 0, 0.1353, 0.25], ["O", "4c", 0, 0.4362, 0.25], ["O", "4c", 0, 0.8703, 0.25], ["O", "16h", 0.1925, 0.3772, 0.5289]], "relaxed_in": "r²SCAN", "starting_structure": "a calculated one from the Materials Project"}, "values": {"electron_frohlich_coupling": 2.88, "electron_polaron_binding_meV": 142, "electron_polaron_mass_m_e": 1.0, "hole_frohlich_coupling": 5.02, "hole_polaron_binding_meV": 266, "hole_polaron_mass_m_e": null, "mean_longitudinal_polar_phonon_meV": 47}, "ground_state": {"method": "r²SCAN", "program": "our DFT code", "energy_above_hull_meV_per_atom": 0, "magnetic_order_without_4f_moments": "none"}, "notes_on_the_results": {"notes": ["ε∞ is 4.06 and ε₀ is 33.4, and 1/ε∞ − 1/ε₀, as a mean over directions, is 0.210. The longitudinal polar modes that screen most lie between 8 and 88 meV. One mean stands for them only roughly.", "Electrons, at Γ: the conductivity mass is 0.56, and α uses ⟨√m⟩² = 0.56. Summed over the polar modes, α is 2.88, and with a mean phonon of 47 meV the length √(ħ/2mω) is 12.0 Å. The polaron is bound by 142 meV, and its mass is 1.0.", "Holes, at the zone-boundary point k = (0, 1, 0): the conductivity mass is 1.6, and α uses ⟨√m⟩² = 1.8. Summed over the polar modes, α is 5.02, and with a mean phonon of 49 meV the length √(ħ/2mω) is 6.5 Å. The polaron is bound by 266 meV, and its mass is 16. With the band's anisotropy, the coupling is taken to add to the polaron's mass as α = 6.57 would in a round band. By direction and band, the masses run from about 0.75 to 3.5 or more, so one mass stands for them only roughly. The polaron's mass counts as no value, since at so strong a coupling it rises steeply with any error in α, and the carrier may trap itself."]}, "run_times": {"this_property": ["Our DFT code, r²SCAN DFPT Γ-point phonons, permittivity and Born charges with their ground state (22 atoms, 36 k-points, 144-point k-mesh for the field's response in a reduced basis): 6.4 min on 16 vCPUs (AMD EPYC).", "Our DFT code, r²SCAN single point with band energies, 2 runs (22 atoms, 36 k-points, bands at 56 k-points): 9 to 11 s each on 16 vCPUs (AMD EPYC).", "Together these used 1.8 vCPU-hours."]}}